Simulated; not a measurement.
{"formula": "Sr2CrPaS6", "space_group": "P2_1/c", "property": "relaxed structure and formation energy", "method": {"name": "r²SCAN", "program": "dft", "known_error": "On compounds of Pa to Cm in our tests, with or without rVV10, it missed over 50 measured formation enthalpies by 0.07 to 0.08 eV per atom and 147 volumes by 2.2% on average. Its competing phases and elements may have used any of our builds. Put on one zero, their energies agreed within 0.13 meV per atom in nine of ten, but about one magnetic run in fifty ended in another state."}, "notes": ["A learned potential took the relaxation's first steps, and DFT finished it. No distortion of lower symmetry was looked for, except any that an order of spins or orbitals brings, so the crystal may be unstable against one.", "The values with spin–orbit coupling rest on a further run, with no atom moved and the spins started along c. All the others leave it out. With Pa to Cm we haven't tested the coupling's effect on the formation energy against measurement, and it can differ much between functionals and between programs.", "The hull is built from a list of measured and predicted phases of these elements, in the same method. Most of those were relaxed by a learned potential and then loosely by DFT, which in a few left the potential's cell as it was.", "In our tests the cohesive energies of 22 transition metals missed by 0.4 eV per atom on average, and a compound carries its elements' errors in proportion.", "In our tests the cohesive energies of Th to Cm missed by up to 1 eV per atom.", "A label such as S1 counts that element's sites, in the structure's order.", "Our list of phases has no other structure of this formula, so none was compared.", "Few compounds of Pa have been made, so a missing competing phase is likelier than usual.", "Protactinium has no stable isotope, so this crystal is radioactive.", "r²SCAN can choose the wrong magnetic order, or give one to a crystal that really has none."], "caution": "Some of these results are doubtful; see the notes after them.", "values": {"formation_energy_eV_per_atom": -1.883, "energy_above_hull_meV_per_atom": 0, "cohesive_energy_eV_per_atom": 5.0, "band_gap_eV": 1.75, "gap_is_direct": false, "least_direct_gap_eV": 1.85, "density_g_per_cm3": 4.62, "volume_Å3_per_atom": 23.36, "magnetic_order": "antiferromagnetic", "kind_of_order_is_decided_in_this_method": true, "net_moment_μB_per_formula_unit": 0.0, "formation_energy_with_spin_orbit_eV_per_atom": -1.89, "band_gap_with_spin_orbit_eV": 1.67, "dimensions_of_bonding": 3, "is_polar": false, "nearest_neighbours_Å": {"Cr–S": 2.42, "Pa–S": 2.61, "Sr–S": 3.0}, "neighbours": {"Sr": "8 S at 3.00 to 3.43 Å [1 more S at 3.89 Å]", "Cr": "6 S (2 at 2.42, 2 at 2.43 and 2 at 2.45 Å) [CrS₆ octahedron]", "Pa": "6 S (2 at 2.61, 2 at 2.63 and 2 at 2.64 Å) [PaS₆ octahedron]", "S1": "1 Cr at 2.45 Å, 1 Pa at 2.63 Å and 3 Sr (1 at 3.03, 1 at 3.20 and 1 at 3.32 Å)", "S2": "1 Cr at 2.43 Å, 1 Pa at 2.64 Å and 3 Sr (1 at 3.02, 1 at 3.19 and 1 at 3.43 Å)", "S3": "1 Cr at 2.42 Å, 1 Pa at 2.61 Å and 2 Sr at 3.00 and 3.02 Å"}, "shortest_distances_of_other_pairs_Å": {"Sr–Cr": 3.88, "Sr–Pa": 3.92}, "lowest_mixture_of_other_formulas": [{"formula": "SrPa2S6", "space_group": "P-31m", "share_of_atoms": 0.45, "formation_energy_eV_per_atom": -1.946, "structure_is_from": "Alexandria"}, {"formula": "SrS", "space_group": "Fm-3m", "share_of_atoms": 0.3, "formation_energy_eV_per_atom": -2.464, "structure_is_from": "the Materials Project"}, {"formula": "Cr2S3", "space_group": "R-3", "share_of_atoms": 0.25, "formation_energy_eV_per_atom": -1.044, "structure_is_from": "the Materials Project"}], "energy_above_that_mixture_meV_per_atom": -7}, "structure": {"cell": {"a": 6.774, "b": 7.073, "c": 11.797, "beta": 124.25}, "sites": [["Sr", "4e", 0.2254, 0.0706, 0.7468], ["Cr", "2a", 0, 0, 0], ["Pa", "2d", 0.5, 0, 0.5], ["S", "4e", 0.1431, 0.211, 0.4549], ["S", "4e", 0.2466, 0.692, 0.455], ["S", "4e", 0.327, 0.0162, 0.239]], "relaxed_in": "r²SCAN", "before_relaxation": {"source": "a calculated one from the Alexandria database", "space_group": "P2_1/c", "cell": {"a": 6.788, "b": 7.075, "c": 11.808, "beta": 124.24}, "sites": [["Sr", "4e", 0.2254, 0.0697, 0.7466], ["Cr", "2a", 0, 0, 0], ["Pa", "2d", 0.5, 0, 0.5], ["S", "4e", 0.1448, 0.2126, 0.4557], ["S", "4e", 0.2455, 0.6926, 0.4559], ["S", "4e", 0.3245, 0.0151, 0.2384]]}}, "notes_on_the_results": {"notes": ["Through its 8 S, Sr shares faces with 1 Cr and 1 Pa, edges with 4 Sr, 2 Cr and 2 Pa, and corners with 6 Sr, 1 Cr and 1 Pa. Through its 6 S, Cr shares faces with 2 Sr, edges with 4 Sr, and corners with 2 Sr and 6 Pa. Through its 6 S, Pa shares faces with 2 Sr, edges with 4 Sr, and corners with 2 Sr and 6 Cr.", "The formation energy is relative to fcc Sr (ferromagnetic in r²SCAN, unlike the real metal; the moments lower that metal by about 8 meV per Sr atom), antiferromagnetic bcc Cr, tetragonal Pa and orthorhombic S₈.", "The band gap is indirect, from the zone-boundary point k = (0.5, 0.5, 0) to Γ. The least direct gap lies at the zone-boundary point k = (0, 0.5, 0). Here k is in the reciprocal axes of the conventional cell.", "Without a U, the gap in r²SCAN of a compound with moments on an open d shell can be several times too narrow."]}, "run_times": {"relaxation_and_ground_state": ["The learned potential PET-OMat, first guess at the structure, which DFT may not use (20 atoms): 10 s on 4 vCPUs (Intel Xeon).", "r²SCAN single point, 6 runs (20 atoms, 24 k-points): from 18 s (light settings) to 52 s (spin-polarised) on 4 vCPUs (Intel Xeon), summing to 3.3 min.", "r²SCAN single point, 9 runs (spin-polarised): from 9 s (20 atoms, 24 k-points, light settings) to 24 s (40 atoms, 12 k-points, light settings) on 16 vCPUs, summing to 2.8 min.", "r²SCAN relaxation (20 atoms, 24 k-points, spin-polarised, 5 steps): 15 s on 16 vCPUs (AMD EPYC).", "r²SCAN single point with band energies, 4 runs (20 atoms, spin-polarised): from 14 s (18 k-points, bands at 15 k-points) to 55 s (90 k-points, bands at 106 k-points) on 16 vCPUs, summing to 2.8 min.", "r²SCAN+SOC single point with band energies (20 atoms, 18 k-points, bands at 15 k-points): 24 s on 16 vCPUs (AMD EPYC).", "Together these used 1.9 vCPU-hours."]}}